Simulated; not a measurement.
{"title": "Au dissolved in Nb₂N", "series": ["Au in conducting nitrides, between the sites", "Au in conducting nitrides, on a metal's site", "Au in conducting nitrides, on a non-metal's site", "Guests in Nb₂N, between the sites", "Guests in Nb₂N, on the N site", "Guests in Nb₂N, on the Nb site"], "method": "Plane-wave PAW DFT in our DFT code, in a neutral periodic cell of the ideal crystal, of fixed size, at 0 K, with no zero-point energy or spin–orbit coupling. The learned potential PET-OMat-S 1.0 proposed starting structures, and gives none of the values. r²SCAN relaxed them with quicker settings: a 2×2×2 k-mesh, a smearing of 0.2 eV, coarser grids, larger cores for a host's late metals, and plane waves that fade out around 390 eV. r²SCAN's energies are single points at those structures, on a 6×6×6 mesh (interpolated from a coarser one) with that cutoff at 510 eV and a search for lower electronic and magnetic states, and are extrapolated from a smearing of 0.1 eV to none. PBEsol, RPBE and optB86b-vdW gave single points on the coarse mesh, with spin only where r²SCAN has moments and with those structures stretched to each one's own lattice, and take r²SCAN's correction for the mesh.", "definitions": "A solution energy is that of putting one guest atom in the crystal, and is positive where that costs energy. The guest comes from face-centred cubic Au. A removed host atom goes to a reservoir at either of two limits. Each is where the host meets that pure element (body-centred cubic Nb; N₂ gas) or, if that comes first, where the other element's vacancies cost nothing. Each method has its own limits, which are named as in r²SCAN. These are outer bounds, which ignore antisites, the host's other compounds and any that the guest would form. A relaxation volume is by how much the defect would swell the crystal at a fixed shape (which the bulk modulus also assumes), from the cell's pressure. The strain energy is roughly what that swelling would take off the solution energy, and hasn't been taken off. A route's highest saddle includes the making of any vacancy, and so is its activation energy in equilibrium, along its easiest direction. Routes and sites that aren't listed aren't compared, and may be lower.", "known_errors": "These solution energies haven't been checked against measurements. Interstitials' barriers in compounds haven't been checked against measurements. In compounds, activation energies were on average 51% off the measured ones, and 9 of 10 were too high. That misses our mark for the values. In tests, a final mesh 1.6 times as dense moved 9 solution energies by 0.03 eV on average (0.9% of their size, and 0.06 eV at most). Cells of twice the size moved 15 solution energies by 0.05 eV on average (1.4% of their size, and 0.19 eV at most). VASP in our DFT code's place moved 9 solution energies by 0.01 eV on average (0.3% of their size, and 0.03 eV at most).", "doubts": ["Some of these results are doubtful; see the notes after them."], "host": {"name": "Nb₂N", "structure": "ε-Fe₂N type, a hexagonal metal with half its octahedral holes filled", "space_group": "P-31m (162)", "r²SCAN lattice constants, Å": [5.304, 5.304, 4.977], "r²SCAN bulk modulus, GPa": 270, "supercell": "108 sites, at least 11.72 Å from their images", "formation energy, eV per atom": {"r²SCAN": -1.05, "PBEsol": -1.07, "RPBE": -0.81, "optB86b-vdW": -1.05}, "r²SCAN mean Bader charges, e": {"Nb": 0.89, "N": -1.78}, "r²SCAN chemical potentials, in eV from the pure elements'": {"Nb-rich": {"Nb": 0.0, "N": -3.15}, "N-rich": {"Nb": -1.58, "N": 0.0}}}, "sites": {"on the Nb site": {"solution energy, eV": {"against pure Nb": {"r²SCAN": 3.25, "PBEsol": 3.28, "RPBE": 3.09, "optB86b-vdW": 3.19}, "Nb-rich": {"r²SCAN": 3.25, "PBEsol": 3.28, "RPBE": 3.09, "optB86b-vdW": 3.19}, "N-rich": {"r²SCAN": 1.67, "PBEsol": 1.67, "RPBE": 1.88, "optB86b-vdW": 1.62}}, "agreement": "r²SCAN, PBEsol, RPBE and optB86b-vdW put its value against pure Nb from 3.09 to 3.28 eV, a spread of 6% of r²SCAN's value.", "in r²SCAN": {"guest's nearest atoms' distances, Å": {"N": [2.41, 2.5, 2.51], "Nb": [2.75, 2.83, 2.83, 2.89, 2.89, 3.04, 3.04]}, "guest's Bader charge, e": -0.77, "guest's Bader volume, Å³": 19.9, "guest's moment, μB": 0.0, "relaxation volume, Å³": 3.3, "those distances in the perfect crystal, Å": {"N": [2.16, 2.17, 2.17]}, "guest's distance from the site, Å": 0.42, "largest move of a host atom, Å": 0.25, "strain energy of the fixed cell, eV": 0.01, "atoms around the guest (x y z from it, Å)": "N -1.09 1.89 1.03; N 1.79 0.19 -1.74; N -1.06 -1.46 -1.74; Nb 0.82 -1.43 2.21; Nb 0.75 1.73 2.11; Nb -1.88 0.21 2.11; Nb 2.54 -1.31 -0.40; Nb -0.13 -2.85 -0.41; Nb 2.52 1.67 -0.36; Nb -2.71 -1.35 -0.36; Nb -0.12 3.21 -0.34; Nb -2.73 1.71 -0.34; Nb 0.79 -1.37 -2.83; N 1.65 -2.85 0.86; Nb 0.81 1.66 -2.89; Nb -1.85 0.13 -2.89"}}, "on the N site": {"solution energy, eV": {"against pure N": {"r²SCAN": 8.07, "PBEsol": 8.48, "RPBE": 7.39, "optB86b-vdW": 8.27}, "Nb-rich": {"r²SCAN": 4.92, "PBEsol": 5.27, "RPBE": 4.95, "optB86b-vdW": 5.12}, "N-rich": {"r²SCAN": 8.07, "PBEsol": 8.48, "RPBE": 7.39, "optB86b-vdW": 8.27}}, "agreement": "r²SCAN, PBEsol, RPBE and optB86b-vdW put its value against pure N from 7.39 to 8.48 eV, a spread of 14% of r²SCAN's value.", "in r²SCAN": {"guest's nearest atoms' distances, Å": {"Nb": [2.53, 2.53, 2.53, 2.53, 2.53, 2.53], "N": [3.16, 3.16, 3.17]}, "guest's Bader charge, e": -1.67, "guest's Bader volume, Å³": 22.4, "guest's moment, μB": 0.0, "relaxation volume, Å³": 23.3, "those distances in the perfect crystal, Å": {"Nb": [2.17, 2.17, 2.17, 2.17, 2.17, 2.17]}, "guest's distance from the site, Å": 0.0, "largest move of a host atom, Å": 0.42, "strain energy of the fixed cell, eV": 0.31, "atoms around the guest (x y z from it, Å)": "Nb 0.85 -1.89 1.46; Nb -0.85 -1.88 -1.47; Nb -2.06 0.21 1.46; Nb -1.21 1.68 -1.46; Nb 1.21 1.68 1.46; Nb 2.06 0.21 -1.47; N 0.00 -3.16 0.00; N -2.74 1.59 0.00; N 2.74 1.59 0.00", "each Wyckoff site's energy over the lowest, with the quicker settings, eV": [["1a", 0.36], ["2d", 0.0]]}}, "added, as an interstitial": {"solution energy, eV": {"r²SCAN": 6.5, "PBEsol": 6.65, "RPBE": 6.46, "optB86b-vdW": 6.44}, "agreement": "r²SCAN, PBEsol, RPBE and optB86b-vdW put it from 6.44 to 6.65 eV, a spread of 3% of r²SCAN's value.", "in r²SCAN": {"form": "The guest lies off the sites, 0.85 Å from the nearest. Empty or shared sites: N (0.9 Å from the guest), Nb (1.6 Å from the guest), N (2.6 Å from the guest). An atom of Nb (2.4 Å from the guest) lies off the sites, 2.15 Å from an atom of N. An atom of N (2.9 Å from the guest) lies off the sites, 2.13 Å from an atom of Nb. An atom of N (3.3 Å from the guest) lies off the sites, 2.14 Å from an atom of Nb.", "guest's nearest atoms' distances, Å": {"Nb": [2.4, 2.44, 2.48, 2.67, 2.76, 2.89, 2.92], "N": [2.87, 3.11]}, "guest's Bader charge, e": -1.51, "guest's Bader volume, Å³": 21.1, "guest's moment, μB": 0.0, "relaxation volume, Å³": 22.7, "atoms around the guest (x y z from it, Å)": "Nb -1.75 -0.97 1.33; Nb 1.90 1.32 0.80; Nb -0.16 1.49 -1.98; Nb -0.38 -2.13 -1.57; Nb 1.52 -2.10 0.94; N 0.57 -0.52 -2.76; Nb 2.35 -0.55 -1.59; Nb -1.23 2.49 0.87; N -2.17 -2.19 -0.38; N -2.11 0.97 2.19; N 0.60 2.52 2.00; Nb -2.93 -0.53 -1.59; Nb -0.27 1.00 3.33", "strain energy of the fixed cell, eV": 0.3}}}, "compared": {"Nb-rich": {"lowest of these sites": {"r²SCAN": "Nb site", "PBEsol": "Nb site", "RPBE": "Nb site", "optB86b-vdW": "Nb site"}, "each route's highest saddle over the guest on its lowest site, eV": {"as an interstitial": {"r²SCAN": 4.44, "PBEsol": 4.41, "RPBE": 4.44, "optB86b-vdW": 4.26}, "by Nb vacancies": {"r²SCAN": 5.84, "PBEsol": 6.11, "RPBE": 5.41, "optB86b-vdW": 5.93}}, "lowest of these routes": {"r²SCAN": "as an interstitial", "PBEsol": "as an interstitial", "RPBE": "as an interstitial", "optB86b-vdW": "as an interstitial"}}, "N-rich": {"lowest of these sites": {"r²SCAN": "Nb site", "PBEsol": "Nb site", "RPBE": "Nb site", "optB86b-vdW": "Nb site"}, "each route's highest saddle over the guest on its lowest site, eV": {"as an interstitial": {"r²SCAN": 6.02, "PBEsol": 6.02, "RPBE": 5.66, "optB86b-vdW": 5.84}, "by Nb vacancies": {"r²SCAN": 4.26, "PBEsol": 4.5, "RPBE": 4.19, "optB86b-vdW": 4.36}}, "lowest of these routes": {"r²SCAN": "by Nb vacancies", "PBEsol": "by Nb vacancies", "RPBE": "by Nb vacancies", "optB86b-vdW": "by Nb vacancies"}}}, "notes_on_the_results": {"doubts": ["With the quicker settings r²SCAN also found a structure 0.60 eV under the lowest interstitial, in which the defect has come apart or disordered the host. It isn't counted.", "The route as an interstitial has doubts, which its own record lists."]}, "run_times": ["r²SCAN relaxation of the perfect supercell, in our DFT code (108 atoms): 61 s on 16 vCPUs (AMD EPYC).", "r²SCAN single points at the full cutoff, on the fine mesh with a search for lower electronic states, and on the coarse mesh, in our DFT code, 7 runs (108 to 109 atoms): 679 to 2,877 s each on 16 vCPUs (AMD EPYC, Intel Xeon).", "single points in PBEsol, RPBE, optB86b-vdW, in our DFT code, 4 runs (108 to 109 atoms): 146 to 1,264 s each on 8 vCPUs (AMD EPYC, AMD EPYC 9755, Intel Xeon).", "relaxations of a reference crystal or molecule in each functional, in our DFT code, 8 runs (1 to 9 atoms): 7 to 87 s each on 8 vCPUs (AMD EPYC, Intel Xeon).", "a search for single sites' forms with the learned potential PET-OMat-S 1.0, which only proposes structures, 2 runs (108 atoms): 99 to 282 s each on 4 vCPUs (AMD EPYC).", "r²SCAN relaxations of one site, in our DFT code, 2 runs (108 atoms): 285 to 1,033 s each on 8 vCPUs (Intel Xeon).", "r²SCAN single points at the full cutoff, on the fine mesh with a search for lower electronic states, and on the coarse mesh, in our DFT code (108 atoms): 509 s on 32 vCPUs (Intel Xeon).", "a search for forms and paths with the learned potential PET-OMat-S 1.0, which only proposes structures (109 atoms): 1,502 s on 8 vCPUs (Intel Xeon).", "a stretch of the search for the lowest path, which is many r²SCAN relaxations and elastic bands, in our DFT code, 4 runs (109 atoms): 2,397 to 3,421 s each on 16 vCPUs (AMD EPYC, Intel Xeon)."]}